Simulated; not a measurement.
{"formula": "C4H16CaCl2N8O4", "space_group": "P2_1/c", "property": "refractive index and optical absorption", "method": {"name": "r²SCAN+rVV10 by independent particles, moved to HSE06's gap, without excitons, local fields, phonons or spin–orbit coupling", "program": "dft", "known_error": "In our tests on three crystals of molecules or rare-gas atoms the refractive index was 6 to 9% too high, partly because their relaxed cells are denser than the measured ones."}, "notes": ["The onsets rest on HSE06's gap, which is too narrow in such crystals, and leave out excitons, which lower a real edge and so take back much of that error, or reverse it. In our two tests, that gap lay 0.3 and 0.4 eV above the measured edge of absorption.", "The remaining notes are on the crystal's structure and ground state.", "In a crystal of molecules, the gap in r²SCAN+rVV10 was typically 35 to 45% narrower than by G₀W₀ in our tests."], "structure": {"cell": {"a": 8.063, "b": 12.453, "c": 7.56, "beta": 113.24}, "sites": [["Ca", "2a", 0, 0, 0], ["C", "4e", 0.1238, 0.0995, 0.6598], ["C", "4e", 0.297, 0.6981, 0.5032], ["O", "4e", 0.0458, 0.1054, 0.775], ["O", "4e", 0.1523, 0.6438, 0.4393], ["N", "4e", 0.123, 0.1836, 0.5484], ["N", "4e", 0.2149, 0.0113, 0.6493], ["N", "4e", 0.2972, 0.6985, 0.9556], ["N", "4e", 0.4545, 0.6529, 0.6157], ["H", "4e", 0.0481, 0.2485, 0.5501], ["H", "4e", 0.1674, 0.1751, 0.4412], ["H", "4e", 0.1803, 0.6657, 0.8609], ["H", "4e", 0.2074, 0.5541, 0.2248], ["H", "4e", 0.2681, 0.0063, 0.5485], ["H", "4e", 0.4125, 0.6548, 0.0062], ["H", "4e", 0.4511, 0.5787, 0.6687], ["H", "4e", 0.4356, 0.1993, 0.8177], ["Cl", "4e", 0.3189, 0.0718, 0.2802]], "relaxed_in": "r²SCAN+rVV10", "starting_structure": "a calculated one from the Materials Project"}, "values": {"refractive_index_at_long_wavelengths": 1.6, "electronic_permittivity": 2.57, "refractive_index_at_589_nm": 1.62, "refractive_index_at_589_nm_by_polarisation": {"perpendicular to the ab plane": 1.58, "along a": 1.63, "along b": 1.66}, "birefringence_at_long_wavelengths": 0.072, "birefringence_at_589_nm": 0.078, "abbe_number": 51, "onset_of_direct_absorption_at_1_per_μm_eV": 7.05, "onset_above_band_gap_eV": 0.17, "onset_of_direct_absorption_at_10_per_μm_eV": 7.2, "direct_absorption_at_589_nm_per_μm": 0, "efficiency_of_an_ideal_solar_cell_0.5_μm_thick_by_direct_absorption_percent": 0.0}, "ground_state": {"method": "r²SCAN+rVV10", "program": "dft", "energy_above_hull_meV_per_atom": 11, "magnetic_order": "none"}, "notes_on_the_results": {"notes": ["Every transition is moved up by 1.06 eV, which makes the least direct gap 6.94 eV, as in HSE06. The band gap in HSE06 is 6.87 eV, and without phonons nothing is absorbed between the two.", "The transition across r²SCAN+rVV10's least direct gap, at Γ, is weak: its Kane energy 2|p|²/m is 0.10 eV, as a mean over polarisations. The first transition at that point whose mean Kane energy is 1 eV or more lies 0.44 eV higher.", "Some polarisation reaches 1 per μm at 7.02 eV, and at 7.23 eV all of them do, a spread of 0.21 eV. The first polarisation lies along b and the last at 29° from c, 90° apart.", "Up to 14 eV, the mean ε₂, smoothed by 0.1 eV, has peaks of 3.8 at 8.1 eV and 2.2 at 10.8 eV."]}, "run_times": {"this_property": ["HSE06 single point with band energies (70 atoms, 10 k-points, bands at 7 k-points): 29 s on 32 vCPUs (AMD EPYC).", "r²SCAN+rVV10 single point with independent-particle optics (70 atoms, 32 k-points, 309 bands, k·p interpolation between the k-points): 81 s on 16 vCPUs (AMD EPYC).", "r²SCAN+rVV10 single point with independent-particle optics (70 atoms, 32 k-points, 1 k-point for the optics, 132 empty bands): 27 s on 16 vCPUs (AMD EPYC).", "Together these used 44 vCPU-minutes."]}}